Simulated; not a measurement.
{"material": "amorphous Ga₂O₃", "defect": "S in place of Ga", "method": "These results are calculated by density functional theory, in the hybrid HSE06 unless a key names another functional. The film is modelled by 6 periodic cells, with no surface, which were chosen from 8 for a low energy and a wide gap. First the learned potential PET-MAD-S 1.6 quenched them from the melt at about 50 K/ps, with springs to keep hot anions from pairing. r²SCAN then aged each by keeping whichever of over 100 local disturbances lowered it, and r²SCAN+rVV10 relaxed it to zero stress. Plain r²SCAN then relaxed its atoms once more. Each site is a random Ga atom of a cell. The film only relaxes about the defect, and isn't melted or annealed with it, so an impurity that was there during growth may be bonded otherwise. Our plane-wave PAW DFT code relaxed each charge at fixed volume and spin, first in r²SCAN (500 eV) from distorted starts and from the neighbouring charges' structures, and then in HSE06 (450 eV) from the best of those, at the k-point (¼, ¼, ¼), with Γ too for the band edges. Spin–orbit coupling and zero-point motion are left out. Charged cells have Kumagai and Oba's correction, and vertical levels that of Gake et al., both in our own code, with the film's dielectric constants from perturbation theory in r²SCAN, at Γ in one to three of its cells.", "known_error": "In our tests, mostly on vacancies, H and main-group guests in oxides and nitrides, a site's thermodynamic level in HSE06 moved by 0.05 eV in VASP at the same structures (root mean square), by 0.2 in a cell four times as large, and by 0.2 with 60% more starts, which moved a mean of six sites by 0.1. Most hardly moved, and a few by 1 eV or more. Those starts moved HSE06's vertical levels by 0.4 eV, and formation energies in both HSE06 and r²SCAN by 0.2, apart from two sites in Si₃N₄. Where we compared them, HSE06's gaps of such cells lay from about 1.5 eV under measured ones (SiO₂ and AlN) to about 1 over (Nb₂O₅), so whether a level near an edge is in a real film's gap isn't settled.", "check_against_measurements": "In HSE06, eleven vertical levels in amorphous oxides were 0.9 eV from measured absorption, photoemission and detrapping energies (root mean square), which misses our bar of 0.6, though an absorption also has the attraction that these leave out. The error in a change was 1.2 eV, against 2.1 for predicting none. HSE06's thermodynamic levels in two silicate glasses failed against redox potentials in melts: under 80% of pairs were in order, and changes were worse than predicting none. A melt compensates each charge and these cells don't, and the errors follow the defect's charge, by about 1 eV for each unit.", "definitions": "A level is the Fermi level at which two relaxed charges are equal in energy, whatever barrier lies between them. A vertical level keeps the atoms of its first charge, and has no attraction between electron and hole. Each method's edges are its own highest filled and lowest empty levels of the same cell with nothing added. They can be tail states, and they and the film's own traps can lie on the miscoordinated atoms that a fast quench leaves. U is the level at which a charge gains an electron less that at which it loses one. It is given only at sites where every carrier is on or beside the defect, and the spin on the S changes in both steps with no bond between anions made or broken, so its mean needn't be the difference of the mean levels. A carrier counts as spread if under about half of it lies in a sphere of 15 atoms' volume. So small a cell can't hold a shallow, hydrogen-like state. A state with no unpaired electron is spin-restricted. Each method has its own state of each charge, which is the lowest that it found, except that one with a spread carrier has to be 0.7 eV lower to count, and one with a carrier trapped elsewhere 0.5 eV. Charges that weren't tried can be lower, as the film itself can trap further carriers. A bond is any contact within 0.45 Å of the covalent radii's sum that no third atom bridges at over 80°. Formation energies have the Fermi level at the method's own valence edge, and exchange atoms with orthorhombic S₈ and α-Ga. They leave out what the glass itself gained, where undoing the defect shows a gain. If the S held all the change, its formal valence would be the charge plus 3. An atom's spin or share is that in its Voronoi cell.", "charges_tried": ["+3", "+2", "+1", "0"], "site": "6 of 6", "place_angstrom": [9.45, 6.31, 5.85], "bonds_of_the_Ga_that_was_there_in_r2scan": "O at 1.79, O at 1.84, O at 1.88, O at 1.92 Å", "the_host_cells_atoms_by_number_of_bonds_in_r2scan": {"Ga": {"4": 22, "5": 18, "6": 2}, "O": {"2": 3, "3": 56, "4": 4}}, "structure_before_relaxing_made_from_the_r2scan_host": {"lattice_angstrom": [[10.767, -0.296, 0.068], [-0.297, 10.896, -0.041], [0.068, -0.041, 10.843]], "positions_angstrom": {"Ga1": [1.14, 9.29, 4.59], "Ga2": [8.13, 7.17, 9.25], "Ga3": [4.79, 4.86, 0.23], "Ga4": [2.76, 0.01, 2.78], "Ga5": [1.93, 0.48, 8.75], "Ga6": [10.46, 2.01, 8.88], "Ga7": [9.62, 10.47, 2.36], "Ga8": [2.63, 6.65, 9.75], "Ga9": [4.43, 1.13, 6.6], "Ga10": [5.37, 4.27, 3.19], "Ga11": [-0.05, 8.77, 7.74], "Ga12": [5.37, 4.88, 6.39], "Ga13": [1.69, 6.55, 6.71], "Ga14": [8.33, 4.07, 7.97], "Ga15": [5.57, 1.28, 2.25], "Ga16": [6.08, 7.31, 3.98], "Ga17": [6.95, 11.04, 4.67], "Ga18": [4.02, 10.32, 0.0], "Ga19": [8.25, 4.19, 0.0], "Ga20": [6.28, 8.05, 6.69], "Ga21": [5.65, 3.15, 8.64], "Ga22": [2.65, 7.14, 3.75], "Ga23": [8.39, 2.48, 2.87], "Ga24": [3.41, 2.12, 11.18], "Ga25": [9.33, 2.96, 5.45], "Ga26": [10.01, 5.32, 2.82], "Ga27": [4.48, 9.49, 4.92], "Ga28": [5.53, 7.92, 10.11], "Ga29": [7.33, 6.42, 1.52], "Ga30": [8.85, 9.33, 5.57], "Ga31": [0.51, 1.8, 3.92], "Ga32": [7.67, 0.89, 7.79], "Ga33": [1.18, 8.7, 1.13], "Ga34": [2.63, 3.78, 7.97], "Ga35": [0.85, 4.3, 10.81], "Ga36": [6.8, 9.46, 1.71], "Ga37": [7.45, 1.35, 10.71], "Ga38": [3.2, 9.1, 7.88], "Ga39": [9.34, 10.01, 10.29], "Ga40": [2.76, 3.79, 5.13], "Ga41": [2.18, 4.18, 2.38], "O42": [0.66, 10.89, 3.37], "O43": [6.39, 8.95, 4.95], "O44": [4.17, 9.08, 9.45], "O45": [4.62, 4.16, 4.86], "O46": [1.85, 3.05, 0.83], "O47": [8.11, 0.2, 9.44], "O48": [8.92, 5.49, 1.32], "O49": [6.5, -0.11, 2.95], "O50": [2.04, 2.83, 3.69], "O51": [9.03, 2.27, 7.66], "O52": [2.38, 5.37, 3.85], "O53": [0.07, 2.28, 5.57], "O54": [6.5, 7.65, 8.47], "O55": [3.31, 2.58, 6.48], "O56": [-0.04, 7.01, 7.15], "O57": [5.67, 0.92, 0.41], "O58": [4.03, 4.42, 1.88], "O59": [1.33, 8.23, 2.96], "O60": [5.92, 6.48, 5.75], "O61": [3.74, 1.43, 2.11], "O62": [6.7, 3.9, 7.17], "O63": [8.67, 10.06, 3.92], "O64": [8.17, 10.5, 0.97], "O65": [7.73, 10.59, 6.42], "O66": [5.39, 0.42, 5.21], "O67": [0.04, 0.58, 9.38], "O68": [8.01, 1.86, 4.66], "O69": [8.22, 2.55, 1.02], "O70": [10.43, 9.47, 0.98], "O71": [10.1, 3.4, 10.07], "O72": [6.35, 2.79, 2.83], "O73": [1.39, 9.46, 8.58], "O74": [2.65, 9.86, 1.26], "O75": [4.5, 3.23, 10.19], "O76": [6.45, 5.7, 3.11], "O77": [9.35, 8.56, 9.07], "O78": [8.32, 7.74, 6.36], "O79": [4.35, 6.46, 10.46], "O80": [1.32, 7.36, -0.02], "O81": [1.92, 4.76, 6.51], "O82": [9.19, 4.58, 6.39], "O83": [7.26, 7.95, 2.61], "O84": [0.71, 5.12, 1.68], "O85": [3.22, 0.03, 7.41], "O86": [4.56, 8.86, 6.66], "O87": [2.82, 10.2, 4.4], "O88": [4.4, 4.49, 7.96], "O89": [2.01, 4.9, 9.48], "O90": [1.53, 2.37, 8.52], "O91": [10.02, 1.42, 2.63], "O92": [5.3, 9.14, 0.75], "O93": [4.32, 7.93, 3.7], "O94": [5.84, 1.42, 7.87], "O95": [7.25, 7.6, 0.01], "O96": [9.37, 3.82, 3.69], "O97": [3.19, 0.66, 10.14], "O98": [7.31, 2.98, 9.57], "O99": [10.65, 9.31, 6.05], "O100": [2.78, 7.21, 8.01], "O101": [6.56, 5.01, 0.49], "O102": [8.53, 5.39, 9.23], "O103": [2.04, 7.79, 5.41], "O104": [9.96, 6.56, 4.15], "S105": [9.45, 6.31, 5.85]}}, "gap_in_hse06_ev": 3.7, "gap_in_r2scan_ev": 2.48, "levels": [{"charges": "+3/+2", "above_valence_edge_in_hse06_ev": 3.29, "below_conduction_edge_in_hse06_ev": 0.4, "above_valence_edge_in_r2scan_ev": 2.18}, {"charges": "+2/+1", "above_valence_edge_in_hse06_ev": 1.38, "below_conduction_edge_in_hse06_ev": 2.32, "above_valence_edge_in_r2scan_ev": 0.55}, {"charges": "+1/0", "above_valence_edge_in_hse06_ev": 3.49, "below_conduction_edge_in_hse06_ev": 0.2, "above_valence_edge_in_r2scan_ev": 2.51}, {"charges": "+3/+1", "above_valence_edge_in_hse06_ev": 2.33, "below_conduction_edge_in_hse06_ev": 1.36, "above_valence_edge_in_r2scan_ev": 1.37}], "vertical_levels": [{"from_charge": "+2", "to_charge": "+3", "above_valence_edge_in_hse06_ev": -0.15, "below_conduction_edge_in_hse06_ev": 3.84, "notes_on_hse06": ["Here it lies within the valence band."]}, {"from_charge": "+2", "to_charge": "+1", "above_valence_edge_in_hse06_ev": 3.53, "below_conduction_edge_in_hse06_ev": 0.17}, {"from_charge": "0", "to_charge": "+1", "above_valence_edge_in_hse06_ev": 1.33, "below_conduction_edge_in_hse06_ev": 2.36}], "u_by_charge_in_hse06_ev": {"+2": -1.91, "+1": 2.12}, "gained_by_the_glass_itself_in_r2scan_ev": 0.01, "states_in_hse06": [{"charge": "+3", "unpaired_electrons": 0, "lowest_of_the_charges_tried_at_fermi_levels": "below 2.33 eV", "formation_energy_in_r2scan_ev": -1.17, "correction_included_in_hse06_ev": 1.13, "bonds_of_the_added_S": "O at 1.43, O at 1.48, O at 1.48, O at 1.56 Å", "unpaired_electrons_tried_in_either_method": [0], "starts": {"HSE06": 1, "r²SCAN": 13}, "largest_force_ev_per_angstrom": 0.018, "relaxed_positions_of_atoms_that_moved_over_0.15_angstrom": {"Ga11": [-0.09, 8.93, 7.63], "Ga12": [5.7, 4.66, 6.24], "Ga13": [1.94, 6.58, 6.61], "Ga17": [6.91, 10.76, 4.7], "Ga20": [5.96, 7.97, 6.74], "Ga21": [5.62, 2.99, 8.84], "Ga25": [8.89, 2.86, 5.52], "Ga26": [9.97, 5.1, 2.86], "Ga30": [9.46, 10.74, 5.5], "Ga31": [0.47, 1.92, 3.75], "Ga37": [7.52, 1.03, 10.94], "Ga40": [2.92, 3.83, 5.14], "O43": [6.4, 8.87, 5.11], "O45": [4.76, 3.98, 4.8], "O49": [6.39, -0.25, 2.98], "O50": [1.94, 2.96, 3.79], "O52": [2.57, 5.41, 3.87], "O53": [-0.33, 1.88, 5.39], "O56": [0.02, 7.06, 6.86], "O62": [7.37, 3.85, 6.44], "O65": [7.89, 10.73, 6.46], "O68": [7.88, 1.65, 4.53], "O78": [8.51, 6.74, 6.28], "O81": [2.14, 4.81, 6.55], "O82": [9.82, 4.67, 6.43], "O86": [4.33, 8.79, 6.6], "O88": [4.8, 4.32, 7.85], "O91": [9.98, 1.47, 2.49], "O96": [9.23, 3.73, 3.81], "O98": [7.35, 3.15, 9.37], "O104": [10.2, 6.2, 4.6], "S105": [9.74, 6.08, 6.0]}}, {"charge": "+2", "unpaired_electrons": 1, "carriers": "on or beside the defect", "formation_energy_in_r2scan_ev": 1.01, "correction_included_in_hse06_ev": 0.41, "bonds_of_the_added_S": "O at 1.45, O at 1.52, O at 1.53 Å", "atoms_with_most_spin": [{"atom": "S105", "spin": 0.36}, {"atom": "O56", "spin": 0.3, "from_the_added_atom_angstrom": 2.2, "bonds": "Ga at 1.83, Ga at 1.84 Å"}, {"atom": "O104", "spin": 0.14, "from_the_added_atom_angstrom": 1.5, "bonds": "S at 1.53, Ga at 1.90 Å"}], "unpaired_electrons_tried_in_either_method": [1], "starts": {"HSE06": 1, "r²SCAN": 25}, "largest_force_ev_per_angstrom": 0.006, "relaxed_positions_of_atoms_that_moved_over_0.15_angstrom": {"Ga12": [5.68, 4.68, 6.22], "Ga17": [6.93, 10.78, 4.7], "Ga20": [5.97, 7.98, 6.73], "Ga21": [5.61, 3.01, 8.81], "Ga23": [8.3, 2.37, 2.77], "Ga25": [8.92, 2.9, 5.46], "Ga26": [9.93, 5.08, 2.75], "Ga30": [9.49, 10.72, 5.55], "Ga31": [0.44, 1.93, 3.73], "Ga32": [7.71, 1.03, 7.83], "Ga37": [7.5, 1.02, 10.93], "O43": [6.4, 8.88, 5.1], "O45": [4.72, 4.01, 4.79], "O49": [6.42, -0.25, 2.98], "O50": [1.9, 2.98, 3.78], "O51": [9.16, 2.4, 7.6], "O52": [2.53, 5.41, 3.85], "O53": [-0.34, 1.88, 5.38], "O56": [0.1, 7.05, 7.42], "O62": [7.34, 3.86, 6.41], "O65": [7.88, 10.77, 6.46], "O68": [7.88, 1.67, 4.5], "O78": [8.5, 6.78, 6.23], "O81": [2.12, 4.85, 6.56], "O82": [9.78, 4.67, 6.2], "O86": [4.36, 8.85, 6.6], "O88": [4.78, 4.34, 7.84], "O91": [9.98, 1.42, 2.45], "O96": [9.29, 3.65, 3.7], "O98": [7.35, 3.17, 9.31], "O99": [10.71, 9.44, 6.1], "O104": [9.78, 6.25, 4.24], "S105": [9.71, 6.13, 5.76]}}, {"charge": "+1", "unpaired_electrons": 0, "carriers": "on or beside the defect", "lowest_of_the_charges_tried_at_fermi_levels": "above 2.33 eV and below 3.49 eV", "formation_energy_in_r2scan_ev": 1.56, "correction_included_in_hse06_ev": 0.14, "bonds_of_the_added_S": "O at 1.45, O at 1.55, O at 1.71 Å", "unpaired_electrons_tried_in_either_method": [0, 2], "starts": {"HSE06": 1, "r²SCAN": 41}, "largest_force_ev_per_angstrom": 0.018, "relaxed_positions_of_atoms_that_moved_over_0.15_angstrom": {"Ga13": [1.59, 6.55, 6.81], "Ga14": [8.45, 4.23, 7.89], "Ga17": [6.95, 10.83, 4.72], "Ga20": [6.02, 8.06, 6.75], "Ga25": [9.27, 2.78, 5.49], "Ga26": [10.03, 5.1, 2.78], "Ga30": [9.51, 10.62, 5.59], "Ga31": [0.51, 1.83, 3.7], "O50": [1.93, 2.94, 3.75], "O51": [9.11, 2.41, 7.6], "O52": [2.54, 5.38, 3.81], "O53": [-0.17, 1.74, 5.42], "O56": [0.04, 6.97, 7.6], "O62": [6.82, 4.02, 7.14], "O65": [7.89, 10.76, 6.48], "O78": [8.57, 6.93, 6.2], "O82": [9.37, 4.58, 6.21], "O86": [4.41, 8.91, 6.65], "O91": [9.99, 1.36, 2.49], "O96": [9.5, 3.59, 3.71], "O104": [9.95, 6.18, 4.35], "S105": [8.74, 5.84, 5.25]}}, {"charge": "0", "unpaired_electrons": 1, "carriers": "on or beside the defect", "lowest_of_the_charges_tried_at_fermi_levels": "above 3.49 eV", "formation_energy_in_r2scan_ev": 4.07, "bonds_of_the_added_S": "O at 1.48, O at 1.57 Å", "atoms_with_most_spin": [{"atom": "S105", "spin": 0.51}, {"atom": "O78", "spin": 0.24, "from_the_added_atom_angstrom": 1.5, "bonds": "S at 1.48 Å"}, {"atom": "O104", "spin": 0.11, "from_the_added_atom_angstrom": 1.6, "bonds": "S at 1.57, Ga at 1.90 Å"}], "unpaired_electrons_tried_in_either_method": [1], "starts": {"HSE06": 1, "r²SCAN": 25}, "largest_force_ev_per_angstrom": 0.011, "relaxed_positions_of_atoms_that_moved_over_0.15_angstrom": {"Ga13": [1.52, 6.54, 6.81], "Ga14": [8.62, 4.27, 7.73], "Ga17": [6.96, 10.89, 4.71], "Ga20": [6.07, 8.11, 6.72], "Ga26": [9.99, 5.2, 2.72], "Ga30": [9.5, 10.64, 5.59], "Ga31": [0.57, 1.81, 3.71], "O50": [1.95, 2.96, 3.77], "O52": [2.55, 5.39, 3.83], "O53": [-0.16, 1.74, 5.4], "O56": [-0.02, 7.0, 7.57], "O62": [6.88, 4.02, 7.17], "O65": [7.87, 10.76, 6.47], "O78": [8.68, 7.54, 6.03], "O82": [9.7, 4.36, 6.32], "O99": [10.79, 9.46, 6.14], "O104": [9.82, 6.57, 4.02], "S105": [8.58, 6.51, 4.97]}}]}